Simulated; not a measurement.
{"formula": "Ca3InP3", "space_group": "Pnma", "property": "Seebeck coefficient against doping and temperature", "of": {"carriers": "holes"}, "method": {"name": "Boltzmann equation at a constant relaxation time, on HSE06's bands with spin–orbit coupling, as our own script fitted them to its levels and r²SCAN's", "program": "The DFT code and BoltzTraP2 26.3.1", "known_error": "In our only tests with gaps over 1 eV in r²SCAN, on three oxides and TiCoSb, whose gaps reach 2.2 eV, it fell short of all 14 measured coefficients, typically by a third. Our checks add no k-points between the lines that a note describes, so a value can occasionally be off by several times what they show, above all where many bands cross near an edge, as in a supercell."}, "notes": ["Each mass is that of one parabolic band with as many holes and the same conductivity or Seebeck coefficient.", "The values without an axis are for grains of all orientations side by side.", "While one sign of carrier conducts, the coefficient depends on how the relaxation time changes with energy, and not on its length. The second set of values has scattering in proportion to the density of states, which in doped crystals missed measurements by more, nearly always falling short, and sometimes had the wrong sign.", "The highest power factor is sought among the dopings of 10¹⁷ to 10²¹ per cm³ that give the coefficient the carriers' own sign, and leave the Fermi level within 0.5 eV of the gap.", "Doping only moves the Fermi level in the static crystal's bands, which is crude at 10²¹ per cm³. Phonon drag and polarons are left out, and whether the crystal can be so doped or so heated isn't calculated.", "The remaining notes are on the crystal's structure and ground state.", "The gap in r²SCAN is typically 20 to 30% too narrow, by our tests."], "values": {"net_doping_per_cm3": [1e+18, 1e+19, 1e+20, 1e+21], "seebeck_coefficient_microvolt_per_K": {"300 K": [455, 267, 118, 27], "600 K": [570, 373, 190, 62], "900 K": [633, 436, 245, 96]}, "seebeck_coefficient_with_scattering_by_density_of_states_microvolt_per_K": {"300 K": [370, 184, 64, -20], "600 K": [485, 290, 118, -10], "900 K": [549, 352, 165, 12]}, "seebeck_coefficient_by_axis_microvolt_per_K": {"a": {"300 K": [471, 281, 124, 16], "600 K": [579, 382, 196, 43], "900 K": [631, 433, 240, 66]}, "b": {"300 K": [436, 249, 109, 40], "600 K": [561, 365, 189, 80], "900 K": [638, 441, 254, 117]}, "c": {"300 K": [494, 302, 129, 7], "600 K": [580, 382, 188, 37], "900 K": [625, 427, 232, 68]}}, "conductivity_over_relaxation_time_1e18_per_ohm_m_s": {"300 K": [0.049, 0.48, 4.3, 23], "600 K": [0.041, 0.4, 3.7, 22], "900 K": [0.033, 0.32, 3.0, 20]}, "conductivity_over_relaxation_time_by_axis_1e18_per_ohm_m_s": {"a": {"300 K": [0.026, 0.26, 2.5, 15], "600 K": [0.024, 0.24, 2.3, 13], "900 K": [0.019, 0.19, 1.8, 11]}, "b": {"300 K": [0.089, 0.84, 6.6, 38], "600 K": [0.065, 0.64, 5.7, 37], "900 K": [0.052, 0.51, 4.8, 34]}, "c": {"300 K": [0.033, 0.34, 3.8, 16], "600 K": [0.033, 0.33, 3.3, 16], "900 K": [0.027, 0.27, 2.5, 14]}}, "undoped_seebeck_coefficient_microvolt_per_K": {"900 K": -429}, "undoped_seebeck_coefficient_with_scattering_by_density_of_states_microvolt_per_K": {"900 K": -676}, "undoped_seebeck_coefficient_by_axis_microvolt_per_K": {"a": {"900 K": -423}, "b": {"900 K": -593}, "c": {"900 K": 587}}, "undoped_conductivity_over_relaxation_time_1e18_per_ohm_m_s": {"900 K": 0.00021}, "undoped_conductivity_over_relaxation_time_by_axis_1e18_per_ohm_m_s": {"a": {"900 K": 0.00012}, "b": {"900 K": 0.00043}, "c": {"900 K": 6.8e-05}}, "undoped_carriers_of_each_sign_per_cm3": {"900 K": 1900000000000000.0}, "fermi_level_below_the_valence_band_top_eV": {"300 K": [-0.07, 0.0, 0.09, 0.3], "600 K": [-0.2, -0.08, 0.06, 0.28], "900 K": [-0.37, -0.19, 0.0, 0.25]}, "conductivity_mass_in_electron_masses": {"300 K": [0.57, 0.59, 0.65, 1.2], "600 K": [0.69, 0.7, 0.75, 1.3], "900 K": [0.87, 0.87, 0.92, 1.4]}, "seebeck_mass_in_electron_masses": {"300 K": [0.74, 0.78, 0.95, 0.9], "600 K": [0.9, 0.91, 0.95, 1.1], "900 K": [0.98, 0.99, 1.0, 1.1]}, "highest_power_factor_over_relaxation_time_1e10_W_per_m_K2_s": {"300 K": 6.0, "600 K": 14, "900 K": 22}, "doping_at_that_power_factor_per_cm3": {"300 K": 1e+20, "600 K": 2e+20, "900 K": 3e+20}, "seebeck_coefficient_at_that_power_factor_microvolt_per_K": {"300 K": 120, "600 K": 155, "900 K": 160}, "gap_of_these_bands_eV": 1.67}, "structure": {"cell": {"a": 12.064, "b": 4.145, "c": 13.512}, "sites": [["Ca", "4c", 0.0665, 0.25, 0.1016], ["Ca", "4c", 0.2698, 0.25, 0.2896], ["Ca", "4c", 0.3471, 0.25, 0.0053], ["In", "4c", 0.0508, 0.25, 0.7], ["P", "4c", 0.0511, 0.25, 0.367], ["P", "4c", 0.1028, 0.25, 0.8865], ["P", "4c", 0.2526, 0.25, 0.6287]], "relaxed_in": "r²SCAN", "starting_structure": "a calculated one from the Materials Project"}, "ground_state": {"method": "r²SCAN", "program": "dft", "energy_above_hull_meV_per_atom": 0, "magnetic_order": "none"}, "notes_on_the_results": {"notes": ["The bands are r²SCAN's, corrected by a fit to HSE06's own levels at 34 k-points. Near the edges the fit misses a point that is left out of it by about 4 meV, on average.", "The bands have a gap of 1.67 eV, against a gap of 1.31 eV in r²SCAN with spin–orbit coupling.", "The sums count the calculated bands' states within 1.2 eV of the band edges, with BoltzTraP2's limit on the Fermi function's argument (fd._FD_XMAX) set to 60. For the second set, our script finds the mean squared velocity at each energy in bins of 0.005 meV, on up to eight randomly shifted k-meshes.", "BoltzTraP2 interpolated the bands from 217 k-points that symmetry leaves distinct, and misses further points near the edges by about 3 meV. The crystal's lattice planes lie up to 13.5 Å apart, so each k-point near a band edge was put on a line of 12 across the zone, at right angles to those planes. As a check, the sums were repeated with lines of half as many, and with a Fourier series that is smoother from one line to the next, each time with other random shifts. That changes the given tables of Seebeck coefficients and conductivities by 4% or less, with a coefficient's size taken as at least 86 μV/K and at most 500.", "The undoped values hang on the gap, and the coefficient above all on the assumption that electrons and holes have the same relaxation time. At 900 K they hold only for a perfect crystal, since a real one's defects can outnumber so few carriers. At 300 and 600 K so few carriers cross the gap that they aren't given."]}, "run_times": {"this_property": ["r²SCAN+SOC single point with band energies, 7 runs (28 atoms, 20 k-points): from 23 s (bands at 4 k-points) to 80 s (bands at 52 k-points) on 16 vCPUs (AMD EPYC), summing to 5.7 min.", "Gaussian-process model of a hybrid's correction to the bands, 3 runs: 1 to 2 s each on 4 vCPUs (AMD EPYC), summing to 5 s.", "HSE06+SOC single point with band energies, 5 runs (28 atoms, 6 k-points, bands at 6 k-points, light settings): 91 s to 2.3 min each on 32 vCPUs (AMD EPYC), summing to 10 min.", "r²SCAN+SOC single point with band energies, 2 runs (28 atoms, 20 k-points): 53 s (bands at 45 k-points) and 3.5 min (bands at 44 k-points) on 16 vCPUs (Intel Xeon).", "BoltzTraP2, band interpolation and Boltzmann transport, 3 runs (28 atoms, 26 bands): from 13 s to 14 s (both of those: 217 irreducible k-points) on 4 vCPUs (AMD EPYC), summing to 41 s.", "Together these used 8.1 vCPU-hours."]}}